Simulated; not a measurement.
{"formula": "BaTiO3", "space_group": "P6_3/mmc", "property": "point defect", "of": {"defect": "Cl on O's site", "site": ["O", "6h", 0.5179, 0.0358, 0.25]}, "method": {"name": "r²SCAN supercell at one k-point, searched from several starting structures in PBEsol, relaxed in VASP, given its energies by single points in our DFT code, corrected for its size, and set against HSE06's band edges", "program": "VASP 6.6.1 for the supercells' structures, with our DFT code for their energies, our DFT code for the band edges and the permittivity, and pydefect 0.10.1 for the correction", "known_error": "Twenty donors' levels were 0.15 eV from measured ones on average, but the seven deeper than 0.1 eV were 0.4 off and the worst 1.4; formation energies were 0.5 eV off for Schottky and Frenkel pairs, nearly all in halides, and a like calculation of neutral oxygen vacancies was 0.8 eV off. All those tests but the oxygen vacancies' had VASP's energies for the supercells, and not our DFT code's. The cells weren't relaxed again in our DFT code, which would usually change the energies only slightly."}, "notes": ["Only the nearest neighbours are listed, so longer bonds may be left out. In such a compound of Ti, HSE06's gap may be too wide as well as too narrow, and the levels' depths err with it. The edges' error also passes into the formation energies of charged states, and of those with a shallow or localised carrier.", "The remaining notes are on the crystal's structure and ground state.", "The crystal lies 8 meV per atom above another structure of this formula, a measured one (COD 9016624) in space group R3m.", "A real form can lie above another if it is made at high pressure or temperature. DFT can also misrank two forms, as r²SCAN puts rutile above anatase, and hcp Co above bcc.", "The gap in r²SCAN is typically 20 to 30% too narrow, by our tests."], "caution": "Some of these results are doubtful; see the notes after them.", "structure": {"cell": {"a": 5.727, "c": 13.954}, "sites": [["Ba", "2b", 0, 0, 0.25], ["Ba", "4f", "1/3", "2/3", 0.097], ["Ti", "2a", 0, 0, 0], ["Ti", "4f", "1/3", "2/3", 0.6537], ["O", "6h", 0.5179, 0.0358, 0.25], ["O", "12k", 0.1652, 0.3304, 0.5806]], "relaxed_in": "r²SCAN", "starting_structure": "a measured one from the Crystallography Open Database"}, "values": {"host_band_gap_eV": 3.32, "stable_charges": [1, 0], "further_charges_may_be_stable": true, "transition_levels": [{"charges": "+1/0", "above_valence_band_eV": null, "below_conduction_band_eV": null}], "formation_energy_with_fermi_level_at_valence_band_top_eV": {"+1": -1.68, "0": null}, "formation_energy_with_fermi_level_in_mid_gap_eV": -0.02, "growth_for_these_energies": {"favours_the_defect": "most", "chemical_potentials_from_elements_at_0_K_eV": {"Cl": -3.58, "O": -4.85}, "in_equilibrium_with": ["solid BaCl₂ from the Materials Project", "solid TiO from the Materials Project"]}, "unpaired_electrons": {"+1": 0, "0": 1}}, "ground_state": {"method": "r²SCAN", "program": "our DFT code", "energy_above_hull_meV_per_atom": 8, "magnetic_order": "none"}, "notes_on_the_results": {"notes": ["The perfect crystal gains by a distortion that a defect or a carrier set off in another calculation, so it is probably unstable at 0 K, and these numbers are for the undistorted form.", "Charges from +1 to −1 were calculated, in a supercell of 90 atoms whose images lie 9.9 Å apart. There, at one mean-value k-point, away from Γ, VASP relaxed ten defect structures with PBEsol, and then, with r²SCAN, the best at each charge that the defect held. A relaxation stops, often at its first step in the second functional, once it is predicted to gain under 4 meV more in the first or 8 meV in the second, and that gain is counted. One that runs out of steps may have up to 50 meV left. The size correction (after Kumagai and Oba) uses a static permittivity taken as 121 to over 200 by axis. In our DFT code's perturbation theory with r²SCAN a polar vibration is imaginary, at 123i cm⁻¹, so the crystal has no static permittivity of its own, and that vibration is taken as real and very soft. Of two sites it is on the one that is lowest at a charge of +1, by 0.55 eV in PBEsol. Its other charges were started only there, and on another site its levels may differ.", "Aligned by the mean electrostatic potential, HSE06's valence-band top lies 0.72 eV below r²SCAN's, and its conduction-band bottom 0.40 eV above r²SCAN's, whose gap is 2.19 eV with the supercell's settings. Unless it is said below, a deep level stays put while those edges move, so its depth changes by that edge's shift.", "The formation energies and levels are from single points in our DFT code with r²SCAN, at the same k-point, on the structures that VASP relaxed: the perfect cell's and the defect's at a charge of +1, and also as the trapped electron distorts it. The elements' energies are our DFT code's too, as the chemical potentials are. The structures, the spins and the orbitals that decide which states count are VASP's. So are r²SCAN's own gap and band edges above.", "It isn't known whether the defect can turn negative.", "At a charge of +1, it has 2 Ti at 2.49 Å, 4 Ba at 2.80 to 3.01 Å and 8 O at 2.83 to 3.00 Å, where O had 2 Ti at 2.00 Å, 6 O at 2.56 to 2.84 Å and 4 Ba at 2.81 to 2.87 Å, and lies 0.4 Å off the site. At a charge of 0 the defect has the localised electron. 30% of its orbital is on one Ti, with 52% in all on six more Ti, up to 5.7 Å away. The first Ti's 6 bonds to O, of 1.92 to 2.03 Å, change by between −0.02 and +0.06 Å.", "At a charge of −1 the extra electrons spread widely from each of the search's usual starting structures that settled in PBEsol, whose conduction band lies too low. So three distorted starting structures were relaxed again at a k-point where that band lies 0.19 eV higher. None gave a settled structure with those electrons localised in the gap. A DX centre isn't ruled out.", "These further numbers aren't settled. The distortion that traps the electron costs 0.33 eV, so that its light would peak at 2.90 eV.", "At a charge of 0 the electron is loosely trapped. In our tests such ones came out up to 1.1 eV deeper than in HSE06, so that charge's energy and levels aren't settled.", "These numbers aren't settled, and are only for information. With the Fermi level at the valence-band top, the formation energy came out at 1.56 eV at a charge of 0. A localised carrier's energy is from an orbital of the distorted cell without it, and moves with its band edge from r²SCAN to HSE06. Counted from the valence-band top, the runs put the level (+1/0) at 3.23 eV.", "Cl₂ and O₂ are taken as no richer than at 1000 K and 1 bar, and all else is at 0 K. With the Fermi level less than 1.68 eV above the valence-band top its energy is below zero, so it would form until it had pushed the Fermi level back. The supercell's shape and volume were held, and the strain around this Cl reaches its images, so the formation energies may be too high or too low."]}, "run_times": {"this_property": ["Our DFT code, r²SCAN single point (30 atoms, 32 k-points): 21 s on 4 vCPUs (Intel Xeon Platinum 8488C).", "Our DFT code, HSE06 single point (30 atoms, 32 k-points): 66 s on 16 vCPUs (AMD EPYC).", "Our DFT code, r²SCAN single point with band energies (30 atoms, 75 k-points, bands at 4 k-points): 23 s on 4 vCPUs (Intel Xeon 6975P-C).", "Our DFT code, r²SCAN DFPT Γ-point phonons, permittivity and Born charges with their ground state (30 atoms, 50 k-points, further k-points of its own for the field's response): 1.8 min on 16 vCPUs (AMD EPYC).", "pydefect, finite-size charge corrections, 13 runs: 2 to 5 s each on 4 vCPUs, summing to 35 s.", "Our DFT code, r²SCAN single point, 3 runs (90 atoms, 1 k-point): from 24 s (charged cell) to 34 s on 4 vCPUs (Intel Xeon), summing to 82 s.", "Our DFT code, r²SCAN single point with band energies (30 atoms, 75 k-points, bands at 13 k-points): 34 s on 4 vCPUs (Intel Xeon).", "Its runs, timed or not, include those on the perfect crystal, and any on an element, but not those behind its hull of competing phases."]}}